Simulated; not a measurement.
{"formula": "La6CuAs2", "space_group": "P-62m", "property": "plasma frequency and Fermi velocity", "method": {"name": "r²SCAN+rVV10", "program": "The DFT code and BoltzTraP2 26.3.1", "known_error": "In our tests on 28 metals, its plasma frequencies missed the measured ones by 13% in the median and were mostly too high, most of all in the magnets Fe and FeSn, at 1.7 and 2.6 times the measured."}, "notes": ["BoltzTraP2 interpolated the bands from 432 irreducible k-points. The sums over the Fermi surface are at 300 K, without spin–orbit coupling. The plasma frequency is Drude's, unscreened. All electrons are taken to have one mean free path λ, which isn't calculated. Correlations that make electrons heavier are left out.", "These are the figures of the magnetic order that is given, and can change much with that order."], "caution": "The crystal's structure or ground state is in some doubt; see the notes after the results.", "structure": {"cell": {"a": 8.278, "c": 4.246}, "sites": [["La", "3f", 0.4409, 0, 0], ["La", "3g", 0.7538, 0, 0.5], ["Cu", "1a", 0, 0, 0], ["As", "2d", "1/3", "2/3", 0.5]], "relaxed_in": "r²SCAN+rVV10", "starting_structure": "a calculated one from the Alexandria database"}, "values": {"plasma_frequency_eV": 2.08, "rms_fermi_velocity_1e5_m_per_s": 2.3, "resistivity_times_mean_free_path_1e-16_ohm_m2": 28.4, "lowest_plasma_frequency_eV": 2.03, "highest_plasma_frequency_eV": 2.17, "resistivity_times_mean_free_path_along_best_axis_1e-16_ohm_m2": 25.5, "resistivity_times_mean_free_path_along_worst_axis_1e-16_ohm_m2": 30.1, "spin_polarisation_of_current_percent": -4}, "ground_state": {"method": "r²SCAN+rVV10", "program": "dft", "energy_above_hull_meV_per_atom": 54, "magnetic_order": "ferrimagnetic", "kind_of_order_is_decided_in_this_method": false}, "notes_on_the_results": {"notes": ["The plasma frequency is 2.03 eV in the ab plane and 2.17 along c, with a root mean square of 2.08.", "The resistivity times λ is 30.1 × 10⁻¹⁶ Ω m² in the ab plane and 25.5 along c, with a harmonic mean of 28.4.", "The mean plasma frequency is 1.44 eV for the majority spin and 1.50 eV for the minority spin, which add in squares. In these sums the two spins have 0.41 and 0.46 states per eV and atom, with root-mean-square velocities of 2.33 and 2.27 × 10⁵ m/s. With one relaxation time, the current's spin polarisation is 4%, in favour of the minority spin.", "The remaining notes are on the crystal's structure and ground state.", "The magnetic order is undecided, since a rougher run with opposed spins, which are slight within the atomic spheres, ended near or below parallel spins and wasn't followed up. DFT often gives a metal weak moments that the real one lacks, so this one's may not be real."]}, "run_times": {"this_property": ["r²SCAN+rVV10 single point with band energies, 5 runs (9 atoms, 432 k-points, spin-polarised): from 90 s (bands at 78 k-points) to 1.9 min (bands at 320 k-points) on 16 vCPUs (AMD EPYC), summing to 8.7 min.", "BoltzTraP2, band interpolation and Boltzmann transport, 3 runs (9 atoms, 14 bands): from 5 s (78 irreducible k-points) to 6 s (432 irreducible k-points) on 4 vCPUs (AMD EPYC), summing to 16 s.", "Together these used 2.3 vCPU-hours."]}}